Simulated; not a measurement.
{"formula": "CuF2", "space_group": "Cmmm", "property": "electric field gradients and quadrupole couplings", "method": {"name": "r²SCAN+U (U = 3 eV on Cu)", "program": "dft", "known_error": "In our tests on 74 crystals, none a known magnet or with a U, 83 quadrupole couplings lay typically 10% from the measured ones, but small ones can be far off, and in four salts with nearly degenerate d orbitals Fe's Mössbauer splittings were mostly 1.6 to 3 times too large."}, "notes": ["The gradients are for atoms at rest. Vzz is the tensor's principal value of largest size. A coupling is the size of eQVzz/h, for the isotope's tabulated quadrupole moment Q (Stone, IAEA, INDC(NDS)-0833, 2021). A site's number counts its element's sites in the structure's order.", "The gradients are those of the magnetic state, whose order, uneven filling of the orbitals or slight distortion can give a site a gradient or an asymmetry that the structure's symmetry forbids. Where it makes a site's atoms differ, the largest is given. An NQR line leaves out the hyperfine field of that order, which would split it.", "The remaining notes are on the crystal's structure and ground state.", "In our tests on five chlorides and bromides, the gap in r²SCAN with a U was up to 1.5 eV too narrow. We have tested no fluoride, whose gap may be several eV too narrow.", "r²SCAN+U can choose the wrong magnetic order, or give one to a crystal that really has none."], "caution": "The crystal's structure or ground state is in some doubt; see the notes after the results.", "values": {"sites": {"Cu": {"Vzz_1e21_V_per_m2": -19.4, "asymmetry": 0.28, "Vzz_axis": "along b", "isotope": "63Cu", "quadrupole_coupling_size_MHz": 103, "highest_NQR_line_MHz": 52.4}, "F1": {"Vzz_1e21_V_per_m2": 13.7, "asymmetry": 0.73}, "F2": {"Vzz_1e21_V_per_m2": 18.4, "asymmetry": 0.12}}}, "structure": {"cell": {"a": 3.887, "b": 4.902, "c": 3.705}, "sites": [["Cu", "2a", 0, 0, 0], ["F", "2b", 0.5, 0, 0], ["F", "2d", 0, 0, 0.5]], "relaxed_in": "r²SCAN+U (U = 3 eV on Cu)", "starting_structure": "a calculated one from the Open Quantum Materials Database"}, "ground_state": {"method": "r²SCAN+U", "program": "dft", "energy_above_hull_meV_per_atom": 104, "magnetic_order": "antiferromagnetic"}, "notes_on_the_results": {"notes": ["By Löwdin's projections, Cu's d orbitals hold 9.15 electrons, and dxy + dx²−y² − (dxz + dyz)/2 − dz² is −0.75, with z along the axis of Vzz. These counts move charge from anions to cations, so they compare only between sites with like neighbours, and to about 0.03 electron. A positive imbalance makes Vzz more positive, but uneven p orbitals, which aren't counted, often outweigh it.", "The remaining notes are on the crystal's structure and ground state.", "The crystal's relaxation began in space group P-1 with 3 atoms in the primitive cell, and ended within 0.03 Å of the higher symmetry of space group Cmmm.", "The crystal lies 104 meV per atom above another structure of this formula, a measured one (COD 1533167) in space group P2_1/c.", "The electrons with a U may settle in several states, and this is the lowest that a search found in this cell."]}, "run_times": {"this_property": ["r²SCAN+U single point with electric field gradients (6 atoms, 588 k-points, spin-polarised): 17 s on 16 vCPUs (Intel Xeon).", "r²SCAN+U single point (6 atoms, 588 k-points, spin-polarised): 21 s on 16 vCPUs (Intel Xeon).", "Together these used 10 vCPU-minutes."]}}